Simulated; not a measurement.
{"property": "XPS core-level shifts at a defect", "host": "bulk hexagonal BN", "formula": "BN", "space_group": "P6_3/mmc", "defect": "C on a site of B next to Mg on a site of B", "symbol": "C_B–Mg_B(0)", "charge": 0, "series": ["Core-level shifts of C in bulk hexagonal BN", "Core-level shifts of Mg in bulk hexagonal BN", "Core-level shifts of the host's atoms around a guest on a site of B next to Mg on a site of B in bulk hexagonal BN"], "method": "Every value is calculated by DFT, and not measured, in the plane-wave PAW program VASP 6.6.1. The cell has 168 sites, on the measured lattice (Wyckoff, Crystal Structures, volume 1, 1963), with one mean-value k-point, a cutoff of 410 eV and the PAW files B_GW, C, Mg_GW and N. The start is the lowest state of this charge in an earlier search of many sites, shapes and spins, in r²SCAN and HSE06. Its relaxation is in the meta-GGA r²SCAN, as a closed shell. That state's bonds, charges and core levels are used to choose at most three atoms, within 5.5 Å of the defect. On that structure, r²SCAN, the screened hybrid HSE06 and the GGA PBEsol give each one's binding energy as the difference of two total energies (ΔSCF), without and with a whole core hole. Its electron leaves the cell, the valence electrons relax, and the atoms and the other core electrons are held. The hole has no spin, and there is no spin–orbit coupling. Such an energy holds a constant of the PAW file, so only its shift is given, from a reference in the same supercell. Our own code aligns each cell with the perfect one by its far atoms' core levels, and takes out the potential of a charged defect's images, as Kumagai and Oba's point charges (Phys. Rev. B 89, 195205) in the crystal's calculated static permittivity. Bader charges are from critic2, with the smooth valence density summed in the whole density's basins, so they can differ from all-electron ones. The warm-ups start from neutral atoms' density, which in a charged cell draws a harmless warning from VASP's mixer (BRMIX).", "definitions": "A positive shift is to a higher binding energy. It's that between two peaks of one sample, with one Fermi level, in the limit of few defects. A defect that moves the Fermi level also moves all the peaks together, which isn't counted. A charged defect's own potential is counted, with no screening by free carriers or by a nearby defect of the other sign. The initial-state part is from the Kohn–Sham core level in the ground state, and the screening part is the rest, which is negative where the electrons screen the hole better than at the reference. The final state is the one that an SCF with a closed shell reached, and there are no satellites, widths or intensities. Few atoms lie beside a dilute defect, so a shift doesn't show that its peak could be seen. A small v is a vacancy.", "lab_check": "This method missed its lab check, whose mark was a mean miss of 25%. On 36 shifts of a host's atom with one or two known bonds changed, r²SCAN's mean miss was 0.63 eV, or 56% of the measured shifts' mean size (59% in HSE06 and 52% in PBEsol). Of the 34 that were measured at 0.3 eV or more, it gave 33 the right sign and 1 almost no shift, but it gave the smaller shift of Si–H in silicon the wrong sign. All are lines of O, C, Si, Ge or As, so no metal's line was checked, and none was measured at a lone defect in a bulk crystal. They are of the same bond at a surface, at an interface or in a film, where its strain, screening and charge differ. Our shift was too large in 13 of the 14 where our defect was charged (mostly O–H), and too small in 15 of the 22 where it was neutral. On 6 shifts between two forms of a guest, mostly in heavily doped or implanted samples, r²SCAN's mean miss was 2.55 eV (89%), with every sign right. Most of that miss is from two shifts in SiO₂ between forms of opposite charge, which it made about 2.5 times too large.", "known_error": "In our tests in r²SCAN, a cell about twice as large moved 35 shifts at 16 charged defects by a mean 0.02 eV (1.5% of their mean size) and at most 0.08, and 12 shifts at 6 neutral ones by a mean 0.04 eV (6%) and at most 0.15, at a deep defect in silicon. A cutoff of 600 eV with harder PAW files for the light elements moved 20 shifts by a mean 0.01 eV (0.7%). Like atoms' core levels in the perfect cells differ by up to 0.04 eV, and mostly by under 0.01, so a shift of under 0.1 eV means little. Searching 61 defects again, with three times the random moves, found a lower state at 7 of their 183 stable charges (4%).", "notes": ["In our test on one pair of gas molecules, the frozen core of this PAW file for Mg made the Mg 2p shift 13% larger than all-electron ΔSCF's in PySCF."], "lines": [{"line": "C 1s", "atom": "C1", "which": "the defect's own C", "neighbours_in_r²SCAN": "3 N at 1.30 to 1.41 Å", "Bader_charge_in_r²SCAN_e": 1.66, "against": "the line of C_N(-1) in the same crystal", "shift_eV": {"r²SCAN": 8.6, "HSE06": 8.87, "PBEsol": 8.07}, "agreement_between_methods": "The three methods agree on the sign. They span 0.80 eV, or 9% of their mean size.", "parts_in_r²SCAN_eV": {"initial_state": 8.45, "screening": 0.15}, "alignment_and_images_included_in_r²SCAN_eV": 0.73, "reference_sites_in_r²SCAN": [{"neighbours": "3 B at 1.46 Å", "Bader_charge_e": -2.5}]}, {"line": "Mg 2p", "atom": "Mg2", "which": "the defect's own Mg", "neighbours_in_r²SCAN": "4 N at 1.88 to 2.20 Å", "Bader_charge_in_r²SCAN_e": 1.61, "against": "the line of Mg_B(-1) in the same crystal", "shift_eV": {"r²SCAN": 1.33, "HSE06": 1.35, "PBEsol": 1.29}, "agreement_between_methods": "The three methods agree on the sign. They span 0.06 eV, or 5% of their mean size.", "parts_in_r²SCAN_eV": {"initial_state": 1.32, "screening": 0.01}, "alignment_and_images_included_in_r²SCAN_eV": 0.68, "reference_sites_in_r²SCAN": [{"neighbours": "4 N at 1.88 to 2.23 Å", "Bader_charge_e": 1.6}]}, {"line": "N 1s", "atom": "N3", "which": "the N whose bonds the defect changes most, or one of several such, which is on or near a site of its own, 1.3 Å from the nearest part of the defect", "neighbours_in_r²SCAN": "1 C at 1.30 Å, 1 B at 1.44 Å and 1 Mg at 1.94 Å", "Bader_charge_in_r²SCAN_e": -1.78, "against": "the line of N in the perfect crystal", "shift_eV": {"r²SCAN": -0.45, "HSE06": -0.46, "PBEsol": -0.48}, "agreement_between_methods": "The three methods agree on the sign. They span 0.03 eV, or 6% of their mean size.", "parts_in_r²SCAN_eV": {"initial_state": -0.36, "screening": -0.09}, "alignment_and_images_included_in_r²SCAN_eV": 0.04, "reference_sites_in_r²SCAN": [{"neighbours": "3 B at 1.45 Å", "Bader_charge_e": -2.22}]}], "structure_in_r²SCAN": {"shape": "One C lies on a 3-fold site of B, with 3 N at 1.30 to 1.41 Å. One Mg lies between the sites, with 4 N at 1.88 to 2.20 Å. A 3-fold site of B is empty, 2.57 Å from the C and 1.13 Å from the Mg. Those two atoms are 2.82 Å apart.", "largest_force_eV_per_Å": 0.03, "nearest_and_most_shifted_atoms": {"columns": "atom, x, y and z (Å from the defect's middle), Bader charge (e), and initial-state shift (eV; B 1s, C 1s, Mg 2p and N 1s) from its own site in the perfect crystal, or for one of the defect's own atoms from its reference", "rows": ["C1 1.725 0.003 0.349 +1.66 +8.45", "Mg2 -0.881 -0.020 -0.737 +1.61 +1.32", "N3 0.635 -0.706 0.256 -1.78 -0.36", "N4 2.942 -0.662 0.449 -1.86 +1.37", "N5 1.695 1.409 0.330 -1.80 +1.24", "N6 -2.217 -0.752 0.371 -2.20 -2.55", "N7 -0.838 1.659 0.110 -2.19 -2.37", "N8 -0.846 0.017 -2.934 -2.27 +1.06", "B9 2.937 -2.141 0.444 +2.21 +0.43", "B10 0.486 -2.133 0.396 +2.21 +0.06", "B11 4.205 0.054 0.427 +2.22 +0.35", "B12 2.935 2.182 0.381 +2.21 +0.37", "B13 -2.133 -2.126 0.434 +2.21 -0.95", "B14 -3.373 0.016 0.410 +2.22 -1.07", "B15 0.387 2.228 0.315 +2.20 -0.47", "B16 -2.081 2.257 0.322 +2.22 -0.94"]}, "references": {"C_N(-1)": "One C lies on a 3-fold site of N, with 3 B at 1.46 Å.", "Mg_B(-1)": "One Mg lies between the sites, with 4 N at 1.88 to 2.23 Å. A 3-fold site of B is empty, 1.11 Å from the Mg."}, "primitive_cell_Å": ["2.5040 0.0000 0.0000", "-1.2520 2.1685 0.0000", "0.0000 0.0000 6.6610"], "supercell_matrix": [[-2, 3, -1], [-2, 3, 1], [5, 3, -1]], "nearest_image_Å": 12.8}, "run_times": ["r²SCAN relaxation in VASP, with core levels and a triplet's single point, 3 runs (168 atoms): 270 to 1,703 s each on 16 vCPUs (AMD EPYC).", "r²SCAN relaxation of the perfect cell in VASP, with core levels (168 atoms): 107 s on 16 vCPUs (AMD EPYC).", "r²SCAN single point in VASP, and its Bader charges in critic2, 4 runs (168 atoms): 129 to 230 s each on 16 vCPUs (AMD EPYC).", "r²SCAN single points without a core hole and with each, in VASP, from a semilocal warm-up, 4 runs (168 atoms): 329 to 1,362 s each on 16 vCPUs (AMD EPYC, Intel Xeon).", "HSE06 single point without a core hole, in VASP, from a semilocal warm-up, 4 runs (168 atoms): 365 to 569 s each on 16 vCPUs (AMD EPYC, Intel Xeon).", "HSE06 single point with a core hole, in VASP, from a semilocal warm-up, 6 runs (168 atoms): 364 to 521 s each on 16 vCPUs (AMD EPYC, Intel Xeon).", "PBEsol single points without a core hole and with each, in VASP, from a semilocal warm-up, 4 runs (168 atoms): 134 to 811 s each on 16 vCPUs (AMD EPYC).", "PBEsol single point without a core hole, in VASP, from a semilocal warm-up (168 atoms): 57 s on 16 vCPUs (AMD EPYC)."]}